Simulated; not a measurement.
{"formula": "MgV2O6", "space_group": "P2_1", "property": "band gap", "method": {"name": "HSE06, without phonons or spin–orbit coupling, but for the values that name the coupling", "program": "dft", "known_error": "In our tests on 25 oxides of early transition metals to which it gave 2 to 4 eV, HSE06 missed the measured gap, mostly an edge of absorption, by 0.4 eV on average, and was usually too wide."}, "notes": ["Coordinates of k are in the reciprocal axes of the conventional cell."], "caution": "The crystal's structure or ground state is in some doubt; see the notes after the results.", "structure": {"cell": {"a": 5.174, "b": 4.74, "c": 8.212, "beta": 90.34}, "sites": [["Mg", "2a", 0.2333, 0, 0.2476], ["V", "2a", 0.2543, 0.6268, 0.9421], ["V", "2a", 0.2533, 0.5371, 0.4819], ["O", "2a", -0.003, 0.356, 0.5707], ["O", "2a", 0.0032, 0.3756, 0.939], ["O", "2a", 0.245, 0.7455, 0.7589], ["O", "2a", 0.2532, 0.4152, 0.2949], ["O", "2a", 0.4742, 0.8943, 0.0649], ["O", "2a", 0.4791, 0.8715, 0.4296]], "relaxed_in": "r²SCAN", "starting_structure": "a calculated one from the Materials Project"}, "values": {"band_gap_eV": 2.77, "gap_type": "direct", "valence_top_at": "Γ", "conduction_bottom_at": "Γ", "least_direct_gap_eV": 2.77, "band_gap_with_spin_orbit_eV": 2.77}, "ground_state": {"method": "r²SCAN", "program": "dft", "energy_above_hull_meV_per_atom": 111, "band_gap_eV": 1.71, "magnetic_order": "none"}, "notes_on_the_results": {"notes": ["The conduction bands are as low at the zone-boundary point k = (0, 0, 0.5), to within 0.01 eV.", "Spin–orbit coupling doesn't change the gap in r²SCAN on this structure, and so is taken not to change HSE06's.", "The remaining notes are on the crystal's structure and ground state.", "The crystal lies 111 meV per atom above another structure of this formula, one built by analogy with a form of NiV₂O₆, in space group C2/c.", "Another structure of this formula, a measured one (COD 1522587) in space group C2/m, lies 98 meV per atom below the crystal."]}, "run_times": {"this_property": ["HSE06 single point with band energies (18 atoms, 48 k-points, bands at 3 k-points): 27 s on 16 vCPUs (AMD EPYC).", "r²SCAN+SOC single point with band energies (18 atoms, 48 k-points, with a search for the band edges over many further k-points): 45 s on 16 vCPUs (AMD EPYC).", "Together these used 19 vCPU-minutes.", "Of these, the runs added for a study of the band edges with spin–orbit coupling (methods run: r²SCAN+SOC) used 12 vCPU-minutes.", "A calculation may also rest on runs that weren't added for it."]}}